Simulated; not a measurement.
{"formula": "CsAgPuSe3", "space_group": "Cmcm", "property": "band gap", "method": {"name": "HSE06, without phonons or spin–orbit coupling", "program": "dft", "known_error": "We have no test on such magnets, and in our tests on four magnetic dioxides of actinides HSE06 missed the measured gap by 0.3 eV on average."}, "notes": ["Whether the gap is direct is judged in the zone of the magnetic cell, which is twice as large as the crystal's primitive cell and folds its bands.", "Spin–orbit coupling, which is left out, splits a partly filled f shell, and may change this gap markedly.", "The remaining notes are on the crystal's structure and ground state.", "A partly filled 5f shell has several states in r²SCAN, and a calculation can end in one that is up to 0.1 eV per atom above the lowest, with another gap and another ranking of the magnetic orders.", "r²SCAN puts the filled 5f levels of plutonium too high and the empty ones too low, so the real gap may be much wider than r²SCAN's.", "r²SCAN+rVV10 can choose the wrong magnetic order, or give one to a crystal that really has none."], "caution": "The crystal's structure or ground state is in some doubt; see the notes after the results.", "structure": {"cell": {"a": 4.26, "b": 15.513, "c": 10.848}, "sites": [["Cs", "4c", 0, 0.2547, 0.25], ["Ag", "4c", 0, 0.5426, 0.25], ["Pu", "4a", 0, 0, 0], ["Se", "4c", 0, 0.9412, 0.25], ["Se", "8f", 0, 0.3804, 0.5387]], "relaxed_in": "r²SCAN+rVV10", "starting_structure": "a guess, made by putting other elements into another crystal's structure, and relaxing or resizing it with learned potentials"}, "values": {"band_gap_eV": 0.96, "gap_type": "indirect", "least_direct_gap_eV": 1.18, "band_gap_with_spin_orbit_eV": null}, "ground_state": {"method": "r²SCAN+rVV10", "program": "dft", "energy_above_hull_meV_per_atom": 0, "band_gap_eV": 0.25, "band_gap_with_spin_orbit_eV": 0.21, "magnetic_order": "antiferromagnetic", "kind_of_order_is_decided_in_this_method": false}, "notes_on_the_results": {"notes": ["HSE06 with spin–orbit coupling isn't set up here for magnets. The change that the coupling makes in r²SCAN+rVV10 would leave a gap of 0.92 eV, but what it does to this partly filled shell there needn't hold in HSE06.", "The remaining notes are on the crystal's structure and ground state.", "The ground state's moments on plutonium are the spins alone, without the orbital moments that spin–orbit coupling brings. The real moments on plutonium, and their order, may be quite different, or they may vanish.", "The magnetic order is undecided, since the lowest states are too close to rank with confidence.", "The ground state's band edges weren't searched for again with spin–orbit coupling, so its gap with that may be too wide."]}, "run_times": {"this_property": ["HSE06 single point with band energies, 2 runs (24 atoms, 12 k-points, bands at 6 k-points, spin-polarised): 34 to 40 min each on 32 vCPUs (Intel Xeon).", "PBEsol+U single point, 2 runs (24 atoms, 6 k-points, spin-polarised): 27 to 82 s each on 4 vCPUs (Intel Xeon).", "PBEsol+U search for the lowest filling of the orbitals (24 atoms, 6 k-points, spin-polarised, light settings): 3.7 min on 4 vCPUs (Intel Xeon).", "Together these used 39 vCPU-hours."]}}